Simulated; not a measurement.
{"formula": "NaCa2YCl8", "space_group": "P2/m", "property": "band gap", "method": {"name": "HSE06, without phonons or spin–orbit coupling, but for the values that name the coupling", "program": "dft"}, "notes": ["Coordinates of k are in the reciprocal axes of the conventional cell."], "structure": {"cell": {"a": 6.128, "b": 8.213, "c": 6.448, "beta": 90.36}, "sites": [["Na", "1a", 0, 0, 0], ["Ca", "2l", 0.5, 0.2414, 0.5], ["Y", "1b", 0, 0.5, 0], ["Cl", "2m", 0.2631, 0, 0.3376], ["Cl", "2n", 0.2579, 0.5, 0.3367], ["Cl", "4o", 0.2366, 0.2653, 0.8406]], "relaxed_in": "r²SCAN+rVV10", "starting_structure": "a calculated one from the Alexandria database"}, "values": {"band_gap_eV": 6.23, "gap_type": "indirect", "valence_top_at": "zone-boundary point k = (0.5, 0, 0)", "conduction_bottom_at": "Γ", "least_direct_gap_eV": 6.31, "least_direct_gap_at": "Γ", "band_gap_with_spin_orbit_eV": 6.22}, "ground_state": {"method": "r²SCAN+rVV10", "program": "dft", "energy_above_hull_meV_per_atom": 17, "band_gap_eV": 5.28, "magnetic_order": "none"}, "notes_on_the_results": {"notes": ["The gap with spin–orbit coupling is HSE06's, less the 0.01 eV that the coupling takes from the gap in r²SCAN on this structure."], "on_the_method": {"known_error": "In our tests on 19 halides to which it gave over 6 eV, HSE06 was 2 eV narrower than the measured gap on average."}}, "run_times": {"this_property": ["HSE06 single point with band energies (12 atoms, 3×3×3 k-mesh, bands at 9 k-points): 9 s on 16 vCPUs (AMD EPYC).", "r²SCAN single point, 2 runs (12 atoms): 6 s (36 k-points) and 12 s (108 k-points) on 4 vCPUs (AMD EPYC).", "r²SCAN single point with band energies (12 atoms, 36 k-points, bands at 74 k-points): 5 s on 16 vCPUs (AMD EPYC).", "r²SCAN single point with band energies (12 atoms, 36 k-points, bands at 15 k-points): 8 s on 4 vCPUs (AMD EPYC).", "r²SCAN+SOC single point with band energies (12 atoms, 36 k-points, with a search for the band edges over many further k-points): 14 s on 16 vCPUs (Intel Xeon).", "Together these used 9.2 vCPU-minutes.", "Of these, the runs added for a study of the band edges with spin–orbit coupling (methods run: r²SCAN, r²SCAN+SOC) used 6.8 vCPU-minutes.", "A calculation may also rest on runs that weren't added for it."]}}